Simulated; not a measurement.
{"formula": "BaTe4O9", "space_group": "C2/c", "property": "spin–orbit splittings at the band edges", "method": {"name": "r²SCAN with spin–orbit coupling", "program": "dft", "known_error": "In our tests on 11 semiconductors with no atom heavier than tellurium, r²SCAN's split-off energies were typically 5% under the measured ones (in Carrier and Wei, arXiv:cond-mat/0403409), while its gaps are usually too narrow, and its spin splittings have had only one test against measurement (Sakano et al., arXiv:1205.3005)."}, "notes": ["The bands, and so the gap, were made self-consistent with spin–orbit coupling, with no atom moved.", "The crystal has an inversion, which with time reversal keeps every level twofold, so no band's spins are split.", "Coordinates of k are in the reciprocal axes of the conventional cell.", "The remaining notes are on the crystal's structure and ground state.", "The gap in r²SCAN is typically 20 to 30% too narrow, by our tests."], "values": {"r²SCAN_gap_without_the_coupling_eV": 3.54, "r²SCAN_gap_with_the_coupling_eV": 3.47, "valence_top_at": "near k = (0.29, 0.51, −0.08)", "conduction_bottom_at": "zone-boundary point k = (1, 0, 0)", "valence_spin_splitting_meV": 0, "valence_spin_splitting_coefficient_α_eV_Å": 0, "conduction_spin_splitting_meV": 0, "conduction_spin_splitting_coefficient_α_eV_Å": 0}, "structure": {"cell": {"a": 19.693, "b": 4.55, "c": 23.294, "beta": 113.13}, "sites": [["Ba", "8f", 0.2089, 0.2174, 0.1596], ["Te", "8f", 0.0398, 0.323, 0.6528], ["Te", "8f", 0.0831, 0.348, 0.5086], ["Te", "8f", 0.1129, 0.1727, 0.2813], ["Te", "8f", 0.197, 0.0159, 0.4498], ["O", "8f", 0.0064, 0.4975, 0.0566], ["O", "8f", 0.0602, 0.2833, 0.1822], ["O", "8f", 0.0906, 0.2145, 0.746], ["O", "8f", 0.1128, 0.2611, 0.4349], ["O", "8f", 0.1261, 0.2633, 0.6412], ["O", "8f", 0.1361, 0.311, 0.0321], ["O", "8f", 0.1672, 0.0651, 0.8607], ["O", "8f", 0.203, 0.2355, 0.2763], ["O", "8f", 0.2383, 0.1782, 0.551]], "relaxed_in": "r²SCAN", "starting_structure": "a measured one from the Crystallography Open Database"}, "ground_state": {"method": "r²SCAN", "program": "dft", "energy_above_hull_meV_per_atom": 0, "magnetic_order": "none"}, "notes_on_the_results": {"notes": ["Without the coupling, neither edge is a threefold level that lies clear of the other bands, so no split-off energy is given."]}, "run_times": {"this_property": ["r²SCAN+SOC single point with band energies (56 atoms, 12 k-points, with a search for the band edges over many further k-points): 79 s on 16 vCPUs (AMD EPYC)."]}}